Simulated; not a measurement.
{"formula": "LaAg2", "space_group": "Cmcm", "property": "plasma frequency and Fermi velocity", "method": {"name": "r²SCAN", "program": "The DFT code and BoltzTraP2 26.3.1", "known_error": "In our tests on 28 metals, its plasma frequencies missed the measured ones by 13% in the median and were mostly too high, most of all in the magnets Fe and FeSn, at 1.7 and 2.6 times the measured."}, "notes": ["BoltzTraP2 interpolated the bands from 1704 irreducible k-points. The sums over the Fermi surface are at 300 K, without spin–orbit coupling. The plasma frequency is Drude's, unscreened. All electrons are taken to have one mean free path λ, which isn't calculated. Correlations that make electrons heavier are left out."], "caution": "The crystal's structure or ground state is in some doubt; see the notes after the results.", "structure": {"cell": {"a": 10.114, "b": 5.39, "c": 5.125}, "sites": [["La", "4c", 0, 0.2055, 0.25], ["Ag", "8g", 0.1873, 0.6786, 0.25]], "relaxed_in": "r²SCAN", "starting_structure": "a calculated one from the Alexandria database"}, "values": {"plasma_frequency_eV": 4.24, "rms_fermi_velocity_1e5_m_per_s": 5.34, "resistivity_times_mean_free_path_1e-16_ohm_m2": 15.6, "lowest_plasma_frequency_eV": 3.72, "highest_plasma_frequency_eV": 4.76, "resistivity_times_mean_free_path_along_best_axis_1e-16_ohm_m2": 13.3, "resistivity_times_mean_free_path_along_worst_axis_1e-16_ohm_m2": 18.5}, "ground_state": {"method": "r²SCAN", "program": "dft", "energy_above_hull_meV_per_atom": 66, "magnetic_order": "none"}, "notes_on_the_results": {"notes": ["The plasma frequency is 4.76 eV along b, 4.19 along c and 3.72 along a, with a root mean square of 4.24. On their own k-mesh, these sums have 0.56 states per eV and atom at the Fermi level.", "The resistivity times λ is 13.3 × 10⁻¹⁶ Ω m² along b, 16.0 along c and 18.5 along a, with a harmonic mean of 15.6.", "The remaining notes are on the crystal's structure and ground state.", "The crystal lies 66 meV per atom above another structure of this formula, one from the Materials Project in space group Imma."]}, "run_times": {"this_property": ["r²SCAN single point with band energies (6 atoms, 336 k-points, bands at 115 k-points): 28 s on 4 vCPUs (Intel Xeon).", "r²SCAN single point with band energies, 7 runs (6 atoms, 336 k-points): from 11 s (bands at 258 k-points) to 21 s (bands at 320 k-points) on 16 vCPUs (Intel Xeon), summing to 1.7 min.", "BoltzTraP2, band interpolation and Boltzmann transport, 4 runs (6 atoms): from 5 s (4 bands, 258 irreducible k-points) to 18 s (5 bands, 1,704 irreducible k-points) on 4 vCPUs (AMD EPYC), summing to 36 s.", "Together these used 31 vCPU-minutes."]}}